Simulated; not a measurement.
{"formula": "RhAl", "space_group": "Pm-3m", "property": "relaxed structure and ground state", "method": {"name": "PBE+D3", "program": "dft", "in_general": "The crystal is relaxed with density functional theory in a plane-wave PAW code, using PBE+D3, with spin. That is PBE, a GGA functional, with the D3(BJ) correction for dispersion forces. DFT starts from a learned potential's guess (PET-MAD or PET-OMat) where that lies near the starting structure, and from the starting structure too where the guess goes far. A few collinear magnetic orders are tried wherever a moment survives, and the relaxation keeps the starting symmetry unless such an order lowers it. All this is at 0 K, for perfectly ordered crystals, without zero-point energy, spin–orbit coupling or a Hubbard U."}, "values": {"volume_Å3_per_atom": 13.07, "density_g_per_cm3": 8.25, "formation_energy_eV_per_atom": -1.118, "band_gap_eV": 0.0, "magnetic_order": "none"}, "structure": {"cell": {"a": 2.968}, "sites": [["Rh", "1a", 0, 0, 0], ["Al", "1b", 0.5, 0.5, 0.5]], "relaxed_in": "PBE+D3", "starting_structure": "a calculated one from the Materials Project", "before_relaxation": {"space_group": "Pm-3m", "cell": {"a": 2.977}, "sites": [["Rh", "1a", 0, 0, 0], ["Al", "1b", 0.5, 0.5, 0.5]]}}, "notes_on_the_results": {"notes": ["Relaxed RhAl: space group Pm-3m, 2 atoms in the primitive cell, 13.07 Å³ per atom, 8.25 g/cm³", "Neighbours: Rh has 8 Al at 2.57 Å and 6 Rh at 2.97 Å. Al has 8 Rh at 2.57 Å and 6 Al at 2.97 Å.", "Formation energy: −1.118 eV per atom, from fcc Rh (space group Fm-3m) and fcc Al (space group Fm-3m).", "Magnetism: no moments. No lower state came from starting with parallel spins.", "Band gap (PBE+D3): none, so it is a metal. The density of states at the Fermi level, averaged over about 0.1 eV, is 0.23 per eV per atom."]}, "run_times": {"this_calculation": ["PBE+D3 single point, 4 runs (2 atoms): from 4 s (500 k-points, spin-polarised) to 5 s (2,048 k-points, spin-polarised, light settings) on 4 vCPUs (AMD EPYC), summing to 18 s.", "PBE+D3 relaxation, 2 runs (2 atoms): 6 s (3,456 k-points, 5 steps) and 7 s (8,788 k-points, 3 steps) on 4 vCPUs (AMD EPYC).", "PBE+D3 single point with band energies (2 atoms, 13×13×13 k-mesh, bands at 288 k-points): 5 s on 4 vCPUs (AMD EPYC).", "s-dftd3, D3 dispersion energies at several volumes (2 atoms): 1 s on 4 vCPUs (AMD EPYC).", "Together these used 2.5 vCPU-minutes."]}}